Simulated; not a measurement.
{"step": "CH3C(C)C(C)CH2* + O* → CH2C(C)C(C)CH2* + OH*", "face": "Ru(0001)", "about": "Part of a network of reactions for the thermal atomic layer deposition of Ru on itself. The slab was cut from the crystal at rev-vdW-DF2's lattice (a = 2.711, c = 4.276 Å), and is 6.4 Å thick, with its lowest 50% of atoms held. In rev-vdW-DF2's tests of this slab with Cl, CO and an adatom, a finer k-mesh than the energies' moved an energy of adsorption by up to 0.01 eV (0.5%), a wider cell (where the site was the same) by 0.01 eV (0.6%), and more held layers by 0.07 eV (3.3%), where the percentages are of those energies' mean size.", "method": "Plane-wave PAW DFT in our DFT code. rev-vdW-DF2 made the structures and vibrations, from starts that learned potentials proposed, and r²SCAN+rVV10, optB88-vdW and RPBE are single points on those structures. optB88-vdW is close kin to rev-vdW-DF2, so their agreement shows little, and RPBE has no dispersion, so it binds large fragments too weakly. A star marks what is adsorbed. Each fragment is alone in its cell on a clean face, where a film that grows is crowded and rough. Energies are electronic, with no zero-point energy unless they say so. The slab is Ru64, with its lowest 32 atoms held, in a cell of 1.02 nm² by 25 Å, with a dipole correction. Its k-mesh is 2×2 shifted for structures and 3×3 shifted for energies, which are extrapolated from a Gaussian smearing of 0.2 eV. Each energy had a search for lower electronic states. rev-vdW-DF2's also tested for a magnet, and the other methods have spin only where it found one. Wavenumbers are with the slab held still, so by the reduced mass the stretch of a bond to one of its atoms is too low, by up to about half where that atom is much the lighter. Reactants and products are each at their lowest found, and apart, from runs that aren't among those timed here. Atoms count as bonded within 1.22 times the sum of their covalent radii plus 0.1 Å, and hollows of different stacking aren't told apart.", "search": "The learned potential PET-MAD began 18 scans and 40 guesses with the bonds half made, and refined the lowest, which it also tried at 24 other places. Another learned potential climbed from 32 copies of the lowest tops. DFT tried 4 of the lowest paths, and a lower one may exist. Moves between sites and conformers are taken to be faster than the step. One calculator jumped between all these structures, which is the likely cause of any warning on its trajectory's energy.", "known_errors": ["Against 15 barriers of small molecules on Ru, Rh, Ir and NiAl, derived from measurements (three are those of functionals that match molecular beams, one of them RPBE), the mean absolute error was 0.41 eV (46% of the mean size) in rev-vdW-DF2, 0.50 (55%) in r²SCAN+rVV10, 0.35 (39%) in optB88-vdW and 0.16 (18%) in RPBE. On average rev-vdW-DF2 put the 7 from the gas 0.56 eV (77%) too low, the 5 splittings on the surface 0.29 eV (31%) too low and the 3 recombinations 0.28 eV (22%) too high. In rev-vdW-DF2, 29 differences between them of over 0.2 eV (0.87 on average) were 58% off, and 86% had the right sign. So rev-vdW-DF2 missed our pass mark (0.2 eV and 25%, with differences under 50% off and 85% right in sign). RPBE met it. Trends between faces are barely tested. No measured case had a halogen, a precursor or a large ligand, or was on Mo or a silicide.", "A random 162 steps were searched again on PET-MAD alone, about three times as hard and from another seed. In rev-vdW-DF2 its top was over 0.1 eV lower (about 14% of a typical barrier) in 24, and that much higher in 11. Only 10 of the lower ones were converged saddles that lead to the products, and those were at most 0.5 eV lower.", "As a test of the program alone, VASP made r²SCAN+rVV10 single points on the same structures for 1099 steps of smaller fragments without spin. Its barriers differed from our DFT code's by a mean 0.004 eV (0.6% of their mean size), and by at most 0.03."], "outcome": "The top is a saddle that was converged on DFT's forces, with a negative curvature along its mode. DFT relaxations from its two sides gave the structures before and after it. Those could stop at 0.05 eV/Å, so either may be a shelf and no true minimum.", "top_above_the_reactants_eV": {"rev-vdW-DF2": 1.62, "r²SCAN+rVV10": 1.76, "optB88-vdW": 1.63, "RPBE": 1.69, "range": "0.14 eV, 8% of their mean size (0.14 eV without RPBE)"}, "reaction_energy_eV": {"rev-vdW-DF2": 0.71, "r²SCAN+rVV10": 0.68, "optB88-vdW": 0.78, "RPBE": 0.9, "range": "0.22 eV, 29% of their mean size (0.10 eV without RPBE)", "signs": "agree"}, "rates": {"about": "By transition-state theory, at kT/h over the highest in free energy of the top and the two sides, with no tunnelling, diffusion or count of equivalent paths. Where two fragments meet, a constant is per site, and is to be multiplied by both coverages. The adsorbate's atoms vibrate harmonically on a rigid slab, with imaginary modes and those under 50 cm⁻¹ raised to that, which understates the entropy of what is loosely bound.", "°C": [200, 300, 400], "forward": {"rev-vdW-DF2_zero_point_change_to_the_top_eV": -0.14, "rev-vdW-DF2_prefactor_over_the_top_at_300_°C_per_s": "3.3e+12", "log10_rate_constant_per_s": {"rev-vdW-DF2": [-3.2, -0.4, 1.5], "r²SCAN+rVV10": [-4.8, -1.7, 0.4], "optB88-vdW": [-3.4, -0.6, 1.4], "RPBE": [-4.0, -1.1, 1.0], "range": [1.6, 1.3, 1.1], "range_without_RPBE": [1.6, 1.3, 1.1]}}, "backward": {"rev-vdW-DF2_zero_point_change_to_the_top_eV": -0.11, "rev-vdW-DF2_prefactor_over_the_top_at_300_°C_per_s": "3.7e+12", "log10_rate_constant_per_s": {"rev-vdW-DF2": [4.2, 5.6, 6.7], "r²SCAN+rVV10": [2.3, 4.1, 5.3], "optB88-vdW": [4.7, 6.1, 7.0], "RPBE": [5.4, 6.7, 7.5], "range": [3.1, 2.6, 2.2], "range_without_RPBE": [2.4, 2.0, 1.7]}}}, "in_rev-vdW-DF2": {"apart": {"CH3C(C)C(C)CH2*": "C to 3 Ru (×2); C to 1 Ru (×3)", "O*": "O to 3 Ru", "CH2C(C)C(C)CH2*": "C to 3 Ru (×2); C to 1 Ru (×4)", "OH*": "O to 3 Ru"}, "along_the_path": {"before": {"eV_against_the_top_on_the_structures_mesh": -0.96, "parting_C8–H10_Å": 1.1, "forming_H10–O12_Å": 2.48, "bonded": "C to 3 Ru (×2); C to 1 Ru (×3); O to 3 Ru"}, "top": {"eV_against_the_top_on_the_structures_mesh": 0.0, "parting_C8–H10_Å": 1.44, "forming_H10–O12_Å": 1.19, "bonded": "C to 3 Ru (×2); C to 1 Ru (×2); O to 3 Ru"}, "after": {"eV_against_the_top_on_the_structures_mesh": -0.23, "parting_C8–H10_Å": 2.25, "forming_H10–O12_Å": 0.99, "bonded": "C to 3 Ru (×2); C to 1 Ru (×2); O to 3 Ru"}}, "at_the_top": {"bonds_to_the_slab_Å": {"C1–Ru(s)": [1.98, 1.99, 2.12], "C2–Ru(s)": [2.23], "C3–Ru(s)": [2.29], "C7–Ru(s)": [2.02, 2.05, 2.1], "O12–Ru(s)": [2.09, 2.12, 2.13]}, "own_bonds_Å": {"C1–C2": 1.44, "C2–C3": 1.42, "C2–C6": 1.5, "C6–C7": 1.45, "C6–C8": 1.41, "H10–O12": 1.19}, "bader_charge_e": -1.66, "bader_charges_e": {"C1": -0.48, "C2": -0.05, "C3": -0.13, "C6": 0.01, "C7": -0.5, "C8": -0.15, "O12": -0.97}, "work_function_eV": {"clean": 5.3, "with_it": 4.72}, "d_band_centre_of_the_bonded_atoms_when_clean_eV": -1.46, "largest_move_of_a_slab_atom_Å": 0.22, "wavenumbers_cm-1": "1264i 149 201 226 273 296 320 347 381 398 412 496 574 590 592 626 637 658 716 788 881 923 980 996 1155 1180 1233 1236 1305 1357 1426 1467 3025 3026 3112 3114", "structure_Å": "C1 0.00 0.00 1.30; C2 0.51 1.00 2.20; C3 -0.31 2.13 2.44; H4 -1.38 1.98 2.64; H5 0.12 3.03 2.89; C6 1.98 0.91 2.43; C7 2.62 0.19 1.34; C8 2.62 1.68 3.42; H9 2.01 2.06 4.24; H10 2.74 2.80 2.53; H11 3.67 1.45 3.64; O12 2.76 3.37 1.49; Ru(s) -1.42 -0.65 0.09; Ru(s) 1.37 -0.69 0.03; Ru(s) -0.03 1.81 0.20; Ru(s) 4.06 -0.60 0.12; Ru(s) 2.71 1.83 0.04; Ru(s) 4.07 4.08 0.02; Ru(s) 1.38 4.12 0.03"}}, "run_times": ["a search for a fragment's poses with the learned potential PET-MAD (75 atoms): 409 s on 16 vCPUs (AMD EPYC).", "a search for a step's saddles with the learned potential PET-MAD (76 atoms): 724 s on 16 vCPUs (AMD EPYC).", "rev-vdW-DF2 search for a saddle and its ends in our DFT code, with the learned potential PET-MAD choosing the steps, 2 runs (76 atoms): 480 to 811 s each on 16 vCPUs (AMD EPYC).", "rev-vdW-DF2 relaxation of a slab in our DFT code (64 atoms): 29 s on 16 vCPUs (AMD EPYC).", "rev-vdW-DF2 single point on a slab in our DFT code, with a search for lower electronic states, 3 runs (64 to 76 atoms): 18 to 319 s each on 16 vCPUs (AMD EPYC).", "r²SCAN+rVV10 single point on a slab in our DFT code, with a search for lower electronic states, 2 runs (64 to 76 atoms): 115 to 134 s each on 16 vCPUs (AMD EPYC).", "optB88-vdW single point on a slab in our DFT code, with a search for lower electronic states, 2 runs (64 to 76 atoms): 35 to 48 s each on 16 vCPUs (AMD EPYC).", "RPBE single point on a slab in our DFT code, with a search for lower electronic states, 2 runs (64 to 76 atoms): 31 to 42 s each on 16 vCPUs (AMD EPYC).", "searches for saddles and their ends with a learned potential, and not DFT (76 atoms): 14 s on one shared H100.", "rev-vdW-DF2 force constants of an adsorbate by finite differences in our DFT code, 2 runs (76 atoms): 430 to 734 s each on 16 vCPUs (AMD EPYC)."]}